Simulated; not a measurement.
{"formula": "CdSb", "space_group": "Pbca", "property": "the elastic constants, and the bulk, shear and Young's moduli, in a hybrid", "method": {"name": "small strains in a hybrid, starting from the crystal as relaxed in B3LYP", "program": "dft", "run_in": "B3LYP", "as_run": ["The DFT code strained the relaxed crystal in B3LYP. Its stresses are corrected for a coarse k-mesh by runs of r²SCAN."], "in_general": "The crystal is strained slightly along each independent direction, in the hybrid that relaxed it and its own magnetic order. Each cell's atoms are relaxed on a coarse k-mesh, and r²SCAN's change of stress on a fine one corrects for that, except in a magnetic or correlated insulator, or where a strain nearly closes r²SCAN's gap. The moduli are Hill's means at 0 K. The DFT code relaxes the crystal and each strained cell's atoms, and gives the stresses. Our own scripts combine them and fit the constants."}, "notes": ["The DFT code strained the relaxed crystal in B3LYP. Its stresses are corrected for a coarse k-mesh by runs of r²SCAN."], "values": {"bulk_modulus_in_GPa": 35, "shear_modulus_in_GPa": 20, "Young's_modulus_in_GPa": 51}, "structure": {"cell": {"a": 6.759, "b": 8.433, "c": 8.821}, "sites": [["Cd", "8c", 0.0491, 0.1215, 0.1341], ["Sb", "8c", 0.136, 0.5726, 0.8985]], "relaxed_in": "B3LYP", "starting_structure": "a measured one from the Crystallography Open Database"}, "notes_on_the_results": {"notes": ["Elastic constants in GPa (atoms relaxed under strains of about 1%, x along a and y in the plane of a and b): C₁₁ = 52.7, C₁₂ = 25.4, C₁₃ = 19.7, C₂₂ = 73.0, C₂₃ = 21.7, C₃₃ = 58.9, C₄₄ = 17.6, C₅₅ = 25.3, C₆₆ = 21.4.", "A polycrystal, by Hill's mean: bulk modulus 34.9 GPa, shear modulus 20.5 GPa, Young's modulus 51.4 GPa, Poisson's ratio 0.26.", "Held at the hybrid's lattice and not its own, and with its atoms relaxed, r²SCAN gives a bulk modulus of 32.7 GPa and a shear modulus of 19.1 GPa."]}, "run_times": {"this_calculation": ["r²SCAN relaxation in a fixed cell for the elastic constants, 7 runs (16 atoms, 120 k-points): from 63 s to 3.1 min (both of those: 6 steps) on 16 vCPUs, summing to 13 min.", "B3LYP relaxation in a fixed cell for the elastic constants, 6 runs (16 atoms, 8 k-points): from 5.7 min to 14 min (both of those: 7 steps) on 16 vCPUs, summing to 51 min.", "r²SCAN single point for the elastic constants, 6 runs (16 atoms, 8 k-points): 7 to 8 s each on 4 vCPUs (AMD EPYC), summing to 43 s.", "r²SCAN single point for the elastic constants, 6 runs (16 atoms, 120 k-points): 12 to 22 s each on 16 vCPUs, summing to 89 s.", "Together these used 18 vCPU-hours."]}}